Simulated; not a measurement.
{"material": "amorphous SiO₂/largely crystalline HfO₂ with an oxide layer of 75% Lu and 25% Zr", "family": "dipole layers between amorphous silica and largely crystalline hafnia", "design": {"dopant": "Lu", "codopant": "Zr", "share": 25}, "added_cations_1e14_per_cm2": {"Lu": 5.44, "Zr": 1.81}, "method": "Learned potentials made this structure. NEP89 quenched the two films, and PET-MAD relaxed them, and then, with every mass set to 25 u, melted the middle of the stack at 5000 K, held it at 3200 K for 4.5 ps, cooled it to 1400 K in 9 ps and then to 100 K, and relaxed it. r²SCAN at 500 eV (PAW, Γ point, dipole correction) then relaxed it for up to 12 steps, towards 0.12 eV/Å. Atoms tagged 0 stayed where the potentials put them, and those tagged 2 moved as one body. The undoped stacks' and crystalline oxides' values were calculated beforehand in the DFT code, with the same PAW files. A threshold shift is the vacuum step of a blank, which is the same stack with a layer of HfO₂, less this stack's.", "check_against_measurements": "This method missed its check: for six elements, differences between mean shifts were 0.32 V off, where 0.25 was allowed and predicting no change gives 0.44. That supports a large change's direction, and not its size. The other quantities are unchecked. No measured shift was compared for Lu. No measured shift was compared for Zr.", "limits": "There is no silicon channel, gate metal or fixed charge, and the layer was put at the interface by hand. The potentials have no explicit long-range electrostatics. PET-MAD's energies favour large dipoles more than r²SCAN's do, so it probably exaggerates differences between layers. The slab's free faces can set its gap. The melt's height is fixed by an assumed volume for each oxide, which the added thickness mostly repeats.", "note": "This is one small glass. Its step scatters from glass to glass by 0.6 to 1.2 V, depending on the layer, so only the mean of many is a prediction. A state's shares are as the DFT code divides it among the atoms, and another division would give other shares.", "zero_of_the_shifts": "The blank only adds HfO₂ to HfO₂, which should shift nothing, yet its vacuum step lies 0.26 ± 0.05 V from that of the stack with no layer, for an unknown cause. So the zero of these shifts is unsure by about that much, and those from the blank were mostly more negative than the measured ones. This layer's mean shift is negative from the blank and positive from the stack with no layer, so the calculation doesn't show which way it moves a threshold.", "threshold_shift_of_all_cells_V": {"mean": -0.255, "standard_error": 0.071, "cells": 127, "mean_from_the_stack_with_no_layer": 0.009}, "r2SCAN": {"vacuum_step_hafnia_less_silica_eV": -0.38, "slab_gap_eV": 3.651, "highest_filled_state_shares": {"O": 0.95, "Si": 0.01, "Hf": 0.03, "Lu": 0.01, "Zr": 0.01}, "lowest_empty_state_shares": {"O": 0.59, "Si": 0.08, "Hf": 0.01, "Lu": 0.31, "Zr": 0.01}, "threshold_shift_V": -1.082, "largest_force_left_eV_per_angstrom": 0.051, "dopants": {"Lu": {"effective_coordination_number": 4.81, "oxygen_bond_angstrom": 2.202, "share_of_its_oxygens_on_Si": 0.6, "share_of_its_oxygens_on_Hf": 0.4}, "Zr": {"effective_coordination_number": 5.81, "oxygen_bond_angstrom": 2.109, "share_of_its_oxygens_on_Si": 0.08, "share_of_its_oxygens_on_Hf": 0.85}}, "Si_O_Si_bridges": 41, "oxygens_on_one_Si": 14, "O_O_bonds": 0}, "structure_from_the_learned_potentials": {"cell_angstrom": [10.5, 10.5, 29.0], "elements": "O Si O O O O O O O O O O O Si Si Si O O Si Si O O O O Si Si O Si Si O Si O Si O O O O Si O Si Si O O O Si O O O O O Si O O O O O O O Si O Si O Si O O Si Si Si Si O O O Hf O O Hf Hf O O O O O O O O O O O O Hf O O O Hf O Hf O O O O O O Hf O Hf O O Hf Hf Hf O O Hf O O O Hf Hf O O O O Hf O Hf Hf O Hf O Hf O Hf O O Hf Hf O O O Hf O O O Hf Lu O O O Lu Zr O O Lu O Zr O Lu O Lu O O Lu O O O", "tags": "011001110001000011001101111100011001001110000010100101100001111000110011111211222221112122211112112122211122112122221122112121221122211222111212111111111111111111111", "positions_angstrom": [[9.02, 7.674, 6.01], [9.264, 0.37, 15.306], [3.503, 7.715, 10.359], [6.569, 7.898, 8.619], [5.704, 0.952, 7.661], [5.673, 8.605, 14.711], [5.351, 6.355, 18.185], [2.378, 1.802, 9.657], [7.184, 9.766, 6.072], [5.627, 4.313, 5.443], [6.888, 3.154, 7.328], [10.386, 3.471, 12.195], [9.786, 10.264, 5.969], [10.114, 6.482, 6.348], [3.222, 9.884, 6.29], [6.782, 3.162, 5.7], [10.462, 8.266, 12.365], [9.378, 5.948, 11.962], [4.653, 4.762, 6.709], [9.652, 3.538, 5.984], [5.636, 5.994, 10.302], [0.858, 6.804, 10.437], [3.261, 10.345, 7.842], [5.961, 2.76, 9.664], [7.17, 8.973, 14.154], [2.362, 6.68, 9.869], [2.158, 9.865, 10.22], [9.992, 7.284, 11.195], [9.175, 4.836, 8.606], [6.327, 1.685, 5.209], [5.993, 0.391, 6.137], [7.294, 10.04, 10.146], [3.456, 9.185, 11.026], [0.166, 2.249, 5.842], [3.303, 5.57, 6.285], [8.256, 7.819, 14.218], [5.41, 5.811, 7.675], [2.508, 6.942, 6.702], [4.838, 10.002, 10.869], [6.283, 2.999, 11.227], [7.822, 8.755, 9.325], [2.224, 7.022, 8.294], [3.272, 8.268, 6.209], [9.987, 6.098, 7.94], [8.67, 9.215, 6.5], [1.891, 0.118, 5.668], [8.794, 7.842, 10.261], [4.352, 3.371, 7.546], [6.348, 1.488, 11.821], [10.084, 5.055, 5.537], [0.534, 0.724, 6.372], [9.796, 4.326, 9.984], [1.067, 7.062, 5.99], [3.081, 9.075, 12.57], [7.7, 3.766, 11.551], [8.748, 9.251, 8.121], [8.274, 3.358, 5.128], [9.363, 3.619, 7.567], [5.638, 2.512, 8.134], [4.99, 3.886, 11.728], [6.326, 10.403, 11.406], [4.29, 6.288, 12.686], [9.228, 4.364, 11.523], [4.597, 10.316, 5.569], [0.81, 0.624, 8.001], [6.348, 6.304, 8.875], [2.154, 4.848, 16.246], [4.526, 5.456, 11.375], [2.168, 0.381, 8.891], [7.698, 5.417, 8.87], [7.695, 10.248, 15.143], [3.019, 5.249, 10.502], [10.261, 7.55, 18.237], [9.454, 4.823, 14.481], [6.965, 0.87, 19.924], [1.839, 0.741, 23.439], [1.745, 10.088, 19.706], [7.38, 3.836, 16.642], [3.588, 7.14, 23.871], [3.588, 9.947, 23.812], [7.087, 9.949, 23.819], [7.09, 1.89, 23.87], [3.588, 4.698, 23.817], [7.19, 3.61, 19.978], [8.482, 6.167, 18.079], [3.502, 6.118, 19.905], [8.828, 4.744, 21.863], [0.041, 8.825, 20.125], [8.837, 7.466, 22.056], [8.837, 0.744, 23.442], [5.337, 9.992, 21.858], [1.353, 0.634, 17.925], [3.62, 3.674, 20.328], [5.305, 10.342, 19.719], [9.295, 3.699, 18.221], [1.838, 5.992, 23.444], [0.167, 6.064, 19.526], [1.755, 1.733, 12.861], [8.827, 9.993, 21.857], [10.224, 9.863, 16.15], [7.086, 4.7, 23.825], [5.337, 4.744, 21.862], [5.339, 0.743, 23.443], [3.363, 0.592, 16.225], [0.117, 2.162, 18.629], [3.521, 8.805, 20.068], [3.588, 1.888, 23.869], [0.089, 3.329, 22.344], [9.145, 4.781, 16.455], [1.946, 4.752, 19.7], [1.836, 4.74, 21.861], [3.539, 8.365, 16.406], [3.59, 8.578, 22.341], [1.839, 2.214, 22.052], [5.338, 7.465, 22.058], [1.836, 9.989, 21.856], [3.647, 2.205, 17.65], [8.858, 4.945, 19.791], [0.086, 9.948, 23.809], [0.089, 7.14, 23.869], [9.364, 1.928, 15.783], [0.097, 0.852, 20.138], [0.089, 8.577, 22.339], [1.654, 8.536, 18.142], [7.088, 3.334, 22.346], [8.73, 10.267, 19.753], [7.09, 7.142, 23.872], [3.589, 3.329, 22.343], [10.22, 6.722, 16.395], [5.25, 4.868, 19.734], [0.09, 1.889, 23.868], [8.837, 5.994, 23.447], [5.341, 2.216, 22.058], [7.024, 8.845, 20.26], [6.988, 7.474, 18.752], [5.339, 5.993, 23.447], [8.838, 2.217, 22.055], [0.087, 4.698, 23.814], [5.422, 8.905, 18.212], [3.624, 7.459, 18.378], [1.953, 3.11, 18.503], [1.838, 7.463, 22.054], [0.103, 3.593, 20.264], [7.088, 8.583, 22.343], [0.122, 2.806, 14.277], [5.163, 3.429, 18.318], [3.557, 0.81, 19.376], [2.335, 5.731, 17.684], [1.885, 2.972, 11.259], [1.806, 9.72, 16.387], [1.583, 8.817, 14.579], [8.812, 1.171, 18.285], [10.125, 6.934, 14.28], [5.645, 1.08, 17.605], [7.127, 2.523, 18.109], [3.23, 3.613, 16.244], [1.121, 10.076, 12.901], [0.69, 4.027, 16.189], [3.501, 7.546, 14.253], [9.969, 0.568, 13.824], [7.056, 6.105, 20.171], [5.156, 9.914, 16.322], [2.253, 5.898, 14.988], [8.624, 8.749, 18.306], [6.88, 9.563, 12.649]]}, "structure_after_r2SCAN": {"cell_angstrom": [10.5, 10.5, 29.0], "elements": "O Si O O O O O O O O O O O Si Si Si O O Si Si O O O O Si Si O Si Si O Si O Si O O O O Si O Si Si O O O Si O O O O O Si O O O O O O O Si O Si O Si O O Si Si Si Si O O O Hf O O Hf Hf O O O O O O O O O O O O Hf O O O Hf O Hf O O O O O O Hf O Hf O O Hf Hf Hf O O Hf O O O Hf Hf O O O O Hf O Hf Hf O Hf O Hf O Hf O O Hf Hf O O O Hf O O O Hf Lu O O O Lu Zr O O Lu O Zr O Lu O Lu O O Lu O O O", "tags": "011001110001000011001101111100011001001110000010100101100001111000110011111211222221112122211112112122211122112122221122112121221122211222111212111111111111111111111", "positions_angstrom": [[9.02, 7.674, 6.01], [9.07, 0.176, 15.261], [3.487, 7.717, 10.355], [6.569, 7.898, 8.619], [5.704, 0.952, 7.661], [5.438, 8.526, 14.643], [4.82, 6.163, 18.038], [2.404, 1.786, 9.672], [7.184, 9.766, 6.072], [5.627, 4.313, 5.443], [6.888, 3.154, 7.328], [10.399, 3.451, 12.174], [9.786, 10.264, 5.969], [10.114, 6.482, 6.348], [3.222, 9.884, 6.29], [6.782, 3.162, 5.7], [10.273, 8.31, 12.259], [9.367, 5.936, 11.939], [4.653, 4.762, 6.709], [9.652, 3.538, 5.984], [5.63, 5.992, 10.305], [0.857, 6.802, 10.444], [3.261, 10.345, 7.842], [5.966, 2.748, 9.659], [6.936, 8.899, 14.096], [2.355, 6.673, 9.861], [2.088, 9.841, 10.19], [9.942, 7.26, 11.124], [9.175, 4.836, 8.606], [6.327, 1.685, 5.209], [5.993, 0.391, 6.137], [7.254, 10.025, 10.14], [3.389, 9.187, 11.013], [0.166, 2.249, 5.842], [3.303, 5.57, 6.285], [7.997, 7.724, 14.121], [5.41, 5.811, 7.675], [2.508, 6.942, 6.702], [4.735, 10.057, 10.824], [6.268, 2.975, 11.227], [7.8, 8.754, 9.31], [2.224, 7.022, 8.294], [3.272, 8.268, 6.209], [9.987, 6.098, 7.94], [8.67, 9.215, 6.5], [1.891, 0.118, 5.668], [8.744, 7.76, 10.175], [4.352, 3.371, 7.546], [6.312, 1.463, 11.811], [10.084, 5.055, 5.537], [0.534, 0.724, 6.372], [9.767, 4.327, 9.994], [1.067, 7.062, 5.99], [2.967, 9.053, 12.546], [7.684, 3.735, 11.542], [8.748, 9.251, 8.121], [8.274, 3.358, 5.128], [9.363, 3.619, 7.567], [5.638, 2.512, 8.134], [4.959, 3.857, 11.696], [6.24, 10.389, 11.366], [4.147, 6.202, 12.65], [9.208, 4.338, 11.549], [4.597, 10.316, 5.569], [0.81, 0.624, 8.001], [6.348, 6.304, 8.875], [1.69, 4.707, 16.079], [4.497, 5.419, 11.332], [2.168, 0.381, 8.891], [7.698, 5.417, 8.87], [7.486, 10.206, 15.014], [3.021, 5.234, 10.428], [9.722, 7.397, 18.064], [9.08, 4.614, 14.27], [6.394, 0.697, 19.77], [1.267, 0.537, 23.24], [1.179, 9.904, 19.523], [6.923, 3.555, 16.305], [3.016, 6.936, 23.672], [3.016, 9.743, 23.613], [6.515, 9.745, 23.62], [6.518, 1.686, 23.671], [3.017, 4.493, 23.618], [6.626, 3.437, 19.743], [7.934, 5.993, 17.862], [2.942, 5.913, 19.755], [8.257, 4.54, 21.664], [-0.51, 8.631, 19.919], [8.266, 7.261, 21.857], [8.266, 0.539, 23.243], [4.765, 9.788, 21.659], [0.842, 0.378, 17.707], [3.064, 3.45, 20.105], [4.756, 10.153, 19.581], [8.734, 3.53, 17.981], [1.267, 5.788, 23.245], [-0.371, 5.87, 19.299], [1.639, 1.639, 12.834], [8.256, 9.788, 21.659], [9.846, 9.461, 15.993], [6.515, 4.496, 23.626], [4.766, 4.54, 21.664], [4.768, 0.538, 23.244], [2.869, 0.398, 16.031], [-0.466, 1.927, 18.247], [2.977, 8.625, 19.916], [3.017, 1.684, 23.67], [-0.482, 3.124, 22.145], [8.637, 4.64, 16.232], [1.375, 4.512, 19.507], [1.264, 4.535, 21.662], [3.126, 8.15, 16.252], [3.019, 8.373, 22.142], [1.268, 2.009, 21.853], [4.767, 7.261, 21.859], [1.264, 9.784, 21.657], [3.124, 2.029, 17.47], [8.332, 4.742, 19.586], [-0.485, 9.743, 23.61], [-0.482, 6.936, 23.67], [9.43, 1.638, 15.942], [-0.482, 0.665, 19.835], [-0.483, 8.373, 22.141], [1.173, 8.301, 17.993], [6.517, 3.129, 22.148], [8.15, 10.101, 19.561], [6.518, 6.937, 23.673], [3.018, 3.124, 22.144], [9.766, 6.537, 16.245], [4.701, 4.678, 19.55], [-0.481, 1.684, 23.67], [8.266, 5.79, 23.248], [4.769, 2.011, 21.859], [6.472, 8.665, 20.077], [6.454, 7.284, 18.585], [4.768, 5.789, 23.248], [8.267, 2.013, 21.856], [-0.484, 4.494, 23.616], [4.892, 8.73, 18.068], [3.102, 7.261, 18.27], [1.39, 2.887, 18.275], [1.267, 7.258, 21.855], [-0.471, 3.393, 20.038], [6.516, 8.378, 22.145], [-0.018, 2.683, 14.259], [4.609, 3.304, 18.065], [3.016, 0.616, 19.157], [1.899, 5.542, 17.501], [1.905, 2.935, 11.31], [1.409, 9.466, 16.258], [1.269, 8.59, 14.406], [8.169, 0.971, 18.061], [9.889, 6.853, 14.175], [5.118, 0.948, 17.4], [6.58, 2.38, 17.879], [2.66, 3.387, 15.976], [0.971, 10.016, 12.819], [0.204, 3.968, 16.083], [3.184, 7.396, 14.155], [9.815, 0.502, 13.812], [6.534, 5.925, 19.998], [4.696, 9.766, 16.196], [1.813, 5.739, 14.792], [8.07, 8.577, 18.122], [6.683, 9.477, 12.586]]}, "run_times": ["melt and quench of 2 cells with the learned potential PET-MAD, 64 runs (165 atoms): 2,137 to 4,841 s each on 4 vCPUs (AMD EPYC, Intel Xeon).", "r²SCAN relaxation, 127 runs (165 atoms): 140 to 736 s each on 16 vCPUs (AMD EPYC, Intel Xeon).", "HSE06 single point, 4 runs (165 atoms): 404 to 910 s each on 16 vCPUs (AMD EPYC, Intel Xeon)."]}